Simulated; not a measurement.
{"formula": "Zr9C2N4", "space_group": "P-3c1", "property": "plasma frequency and Fermi velocity", "method": {"name": "r²SCAN", "program": "The DFT code and BoltzTraP2 26.3.1", "known_error": "In our tests on 28 metals, its plasma frequencies missed the measured ones by 13% in the median and were mostly too high, most of all in the magnets Fe and FeSn, at 1.7 and 2.6 times the measured."}, "notes": ["BoltzTraP2 interpolated the bands from 1103 irreducible k-points. The sums over the Fermi surface are at 300 K, without spin–orbit coupling. The plasma frequency is Drude's, unscreened. All electrons are taken to have one mean free path λ, which isn't calculated. Correlations that make electrons heavier are left out.", "These are the figures of the magnetic order that is given, and can change much with that order."], "caution": "The crystal's structure or ground state is in some doubt; see the notes after the results.", "values": {"plasma_frequency_eV": 2.46, "rms_fermi_velocity_1e5_m_per_s": 2.13, "resistivity_times_mean_free_path_1e-16_ohm_m2": 19.7, "lowest_plasma_frequency_eV": 2.43, "highest_plasma_frequency_eV": 2.53, "resistivity_times_mean_free_path_along_best_axis_1e-16_ohm_m2": 19.7, "resistivity_times_mean_free_path_along_worst_axis_1e-16_ohm_m2": 19.7, "spin_polarisation_of_current_percent": -1}, "structure": {"cell": {"a": 5.683, "c": 15.853}, "sites": [["Zr", "6f", 0.3276, 0, 0.25], ["Zr", "12g", 0.0087, 0.3456, 0.9165], ["C", "4c", 0, 0, 0.1603], ["N", "4d", "1/3", "2/3", 0.0056], ["N", "4d", "1/3", "2/3", 0.3288]], "relaxed_in": "r²SCAN", "starting_structure": "a calculated one from the Alexandria database"}, "ground_state": {"method": "r²SCAN", "program": "dft", "energy_above_hull_meV_per_atom": 103, "magnetic_order": "ferromagnetic", "kind_of_order_is_decided_in_this_method": false}, "notes_on_the_results": {"notes": ["The plasma frequency is 2.43 eV in the ab plane and 2.53 along c, with a root mean square of 2.46.", "The mean plasma frequency is 1.74 eV for the majority spin and 1.75 eV for the minority spin, which add in squares. In these sums the two spins have 0.31 and 0.44 states per eV and atom, with root-mean-square velocities of 2.34 and 1.97 × 10⁵ m/s. With one relaxation time, the current's spin polarisation is 1%, in favour of the minority spin.", "The remaining notes are on the crystal's structure and ground state.", "DFT often gives a metal weak moments that the real one lacks, so this one's may not be real."]}, "run_times": {"this_property": ["r²SCAN single point with band energies, 12 runs (30 atoms, 243 k-points, spin-polarised): from 59 s (bands at 25 k-points) to 4.1 min (bands at 320 k-points) on 16 vCPUs (AMD EPYC), summing to 29 min.", "BoltzTraP2, band interpolation and Boltzmann transport, 5 runs (30 atoms): from 4 s (32 bands, 25 irreducible k-points) to 15 s (34 bands, 1,103 irreducible k-points) on 4 vCPUs (AMD EPYC), summing to 33 s.", "Together these used 7.7 vCPU-hours."]}}